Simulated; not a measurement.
{"formula": "Pt4In", "space_group": "I4/m", "property": "Bader charges", "method": {"name": "r²SCAN, with Bader's analysis of the density", "program": "our DFT code", "known_error": "In our tests on over 100 crystals, our DFT code's and VASP's mean charges of an element differed by 0.01 e in the median, and by about 0.3 e at most, in perchlorates, where our DFT code's match a calculation with all the electrons."}, "notes": ["A Bader charge is not an oxidation state: in a salt it's usually smaller, and in an alloy it also counts how the atoms share the space.", "Our own script averages the atoms' charges, and gives any maximum of the density on a bond between two like atoms of a non-metal or metalloid to those atoms.", "Electrons between the atoms, as in an electride, count as an atom's unless the density has a maximum there.", "The values leave out spin–orbit coupling."], "structure": {"cell": {"a": 6.304, "c": 4.052}, "sites": [["Pt", "8h", 0.1966, 0.4015, 0], ["In", "2a", 0, 0, 0]], "relaxed_in": "r²SCAN", "starting_structure": "a calculated one from the Alexandria database"}, "values": {"mean_charges_e": {"Pt": -0.28, "In": 1.11}, "mean_basin_volumes_Å3": {"Pt": 16.9, "In": 12.9}}, "ground_state": {"method": "r²SCAN", "program": "our DFT code", "energy_above_hull_meV_per_atom": 62, "magnetic_order": "none"}, "run_times": {"this_property": ["Our DFT code, r²SCAN single point with Bader charges (5 atoms, 1,215 k-points): 14 s on 4 vCPUs (AMD EPYC)."]}}